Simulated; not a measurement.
{"fragment": "CH3CH2CHC", "formula": "C4H6", "face": "C54-TiSi₂(111)", "about": "Part of a network of reactions for the thermal atomic layer deposition of TiSi2 on itself. The slab was cut from the crystal at rev-vdW-DF2's lattice (a = 4.805, b = 8.267, c = 8.541 Å), and is 6.9 Å thick, with its lowest 42% of atoms held and Si outermost. In rev-vdW-DF2 it had the lowest surface energy of 26 endings of 9 low-index faces that aren't polar, each in its smallest cell, at chemical potentials midway between those of the film's equilibria with its two neighbouring solids. In rev-vdW-DF2's tests of this slab with Cl, CO and an adatom, a finer k-mesh than the energies' moved an energy of adsorption by up to 0.01 eV (1.1%), a wider cell (where the site was the same) by 0.006 eV (0.5%), and more held layers by 0.04 eV (3.5%), where the percentages are of those energies' mean size. The film is taken to be this form of the crystal, though it may grow in another, or be amorphous.", "method": "Plane-wave PAW DFT. rev-vdW-DF2 made the structures and vibrations, from starts that learned potentials proposed, and r²SCAN+rVV10, optB88-vdW and RPBE are single points on those structures. optB88-vdW is close kin to rev-vdW-DF2, so their agreement shows little, and RPBE has no dispersion, so it binds large fragments too weakly. A star marks what is adsorbed. Each fragment is alone in its cell on a clean face, where a film that grows is crowded and rough. Energies are electronic, with no zero-point energy unless they say so. The slab is Ti24Si48, with its lowest 30 atoms held, in a cell of 1.36 nm² by 25 Å, with a dipole correction. Its k-mesh is 2×2 shifted for structures and 3×3 for energies, which are extrapolated from a Gaussian smearing of 0.2 eV. Each energy had a search for lower electronic states. rev-vdW-DF2's also tested for a magnet, and the other methods have spin only where it found one. Free molecules and solids were relaxed in rev-vdW-DF2 too, in cells and meshes of their own, and each method has one cutoff for them and the slab. Atoms count as bonded within 1.22 times the sum of their covalent radii plus 0.1 Å, and hollows of different stacking aren't told apart. Wavenumbers are with the slab held still, so by the reduced mass the stretch of a bond to one of its atoms is too low, by up to about half where that atom is much the lighter.", "search": "The learned potential PET-MAD relaxed 112 starts, which were made by docking it at random sites. It then tried 64 changes to the lowest. Another learned potential relaxed 144 more starts. DFT relaxed 5 of the proposed structures.", "known_errors": ["Against 9 binding energies of H, O and small molecules on Ru, Rh and Ir, derived from measurements, the mean absolute error was 0.33 eV (29% of the mean size) in rev-vdW-DF2, 0.49 (43%) in r²SCAN+rVV10, 0.33 (29%) in optB88-vdW and 0.29 (25%) in RPBE. In rev-vdW-DF2, all of them were too strong. RPBE's error is mostly that of NH₃ and two alkanes, which it binds too weakly or not at all. In rev-vdW-DF2, 7 differences between them of over 0.2 eV (0.61 on average) were 25% off, and 100% had the right sign. So rev-vdW-DF2 missed our pass mark (0.2 eV and 25%, with differences under 50% off and 85% right in sign). Trends between faces are barely tested. No measured case had a halogen, a precursor or a large ligand, or was on Mo or a compound.", "A random 75 early fragments were searched again, about three times as hard and from another seed. In rev-vdW-DF2 that found a state over 0.1 eV lower (3% of a mean formation energy) in 6 of them, by at most 0.8 eV. The larger ones among them had had about 50 to 65 starts on PET-MAD, where later ones have 112."], "formation_energy_eV": {"reaction": "4 CH4(g) → CH3CH2CHC* + 5 H2(g)", "rev-vdW-DF2": 3.31, "r²SCAN+rVV10": 3.79, "optB88-vdW": 3.26, "RPBE": 4.56, "range": "1.30 eV, 35% of their mean size (0.53 eV without RPBE)", "signs": "agree"}, "in_rev-vdW-DF2": {"bonded": "C to 2 Si and 1 Ti; C to 1 Ti", "bonds_to_the_slab_Å": {"C1–Si(s)": [1.85, 1.88], "C1–Ti(s)": [2.26], "C2–Ti(s)": [2.63]}, "own_bonds_Å": {"C1–C2": 1.39, "C2–C4": 1.5, "C4–C7": 1.53}, "bader_charge_e": -1.57, "bader_charges_e": {"C1": -1.58, "C2": -0.09, "C4": 0.06, "C7": 0.03}, "work_function_eV": {"clean": 4.68, "with_it": 4.34}, "d_band_centre_of_the_bonded_atoms_when_clean_eV": 1.13, "largest_move_of_a_slab_atom_Å": 0.38, "wavenumbers_cm-1": "61 77 130 205 237 244 366 439 526 654 753 828 877 1011 1043 1102 1231 1244 1298 1358 1401 1434 1442 1446 2882 2930 2936 2979 2995 3009", "poses_and_their_eV_above_it_on_the_structures_mesh": [["C to 2 Si and 1 Ti; C to 1 Ti", 0.0], ["C to 2 Si and 1 Ti; C to 1 Ti", 0.05], ["C to 2 Si and 1 Ti", 0.07], ["C to 2 Si and 2 Ti; C to 1 Si", 0.17], ["C to 2 Si and 2 Ti; C to 1 Si", 0.28]], "structure_Å": "C1 0.00 0.00 0.74; C2 -0.31 -1.03 1.62; H3 -1.37 -1.18 1.86; C4 0.66 -1.64 2.58; H5 1.69 -1.52 2.21; H6 0.60 -1.04 3.51; C7 0.39 -3.11 2.93; H8 1.05 -3.45 3.74; H9 -0.65 -3.25 3.27; H10 0.56 -3.76 2.06; Ti(s) 0.06 -1.51 -0.94; Si(s) -1.08 0.81 -0.57; Si(s) 1.63 0.61 0.12"}, "run_times": ["a search for a fragment's poses with the learned potential PET-MAD (82 atoms): 407 s on 16 vCPUs (AMD EPYC).", "relaxations with a learned potential, and not DFT (82 atoms): 34 s on one shared H100.", "rev-vdW-DF2 relaxation of a slab, 6 runs (72 to 82 atoms): 25 to 220 s each on 16 vCPUs (AMD EPYC).", "rev-vdW-DF2 single point on a slab, with a search for lower electronic states, 3 runs (72 to 82 atoms): 14 to 272 s each on 16 vCPUs (AMD EPYC).", "r²SCAN+rVV10 single point on a slab, with a search for lower electronic states, 2 runs (72 to 82 atoms): 85 to 126 s each on 16 vCPUs (AMD EPYC).", "optB88-vdW single point on a slab, with a search for lower electronic states, 2 runs (72 to 82 atoms): 27 to 69 s each on 16 vCPUs (AMD EPYC).", "RPBE single point on a slab, with a search for lower electronic states, 2 runs (72 to 82 atoms): 19 to 34 s each on 16 vCPUs (AMD EPYC).", "rev-vdW-DF2 force constants of an adsorbate by finite differences in the DFT code, 2 runs (82 atoms): 419 to 508 s each on 16 vCPUs (AMD EPYC)."]}